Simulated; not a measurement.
{"formula": "Tl2Nb3Br9", "space_group": "C2/m", "property": "infrared spectrum", "method": {"name": "r²SCAN+rVV10, from the harmonic vibrations at Γ and the Born charges, with the response to a field in r²SCAN", "program": "dft", "known_error": "In our tests of r²SCAN on 200 measured infrared and Raman lines of 41 crystals, half of the frequencies were within 1.6% and nine in ten within 7%, soft ones worst, but no intensity was compared with a measurement."}, "notes": ["By symmetry, the optical modes are 22Ag + 20Bg, seen in Raman spectra alone; and 18Au + 21Bu, seen in infrared spectra alone.", "Only a few kinds of bond are examined in naming a mode's motion, so it may also stretch others.", "The lines are at their harmonic, transverse frequencies. Stability away from Γ wasn't calculated. Intensities are areas, averaged over directions and for a mole of the formula as it's written. A relative one has the largest as 100, and is null where symmetry forbids the line. Brackets give the direction of the field that is absorbed. Only the main shares of the kinetic energy are given.", "The values leave out spin–orbit coupling."], "caution": "Some of these results are doubtful; see the notes after them.", "values": {"infrared_active_lines": 39, "strongest_line_cm-1": 210, "its_intensity_km_per_mol": 200, "total_intensity_km_per_mol": 1127, "highest_polar_longitudinal_frequency_cm-1": 266, "lines": [{"frequency_cm-1": 25, "symmetry": "Bg", "relative_intensity": null, "raman_active": true, "kinetic_energy": "Tl 68%, Br 29%"}, {"frequency_cm-1": 31, "symmetry": "Bg", "relative_intensity": null, "raman_active": true, "kinetic_energy": "Tl 83%, Br 16%"}, {"frequency_cm-1": 31, "symmetry": "Ag", "relative_intensity": null, "raman_active": true, "kinetic_energy": "Tl 64%, Br 32%"}, {"frequency_cm-1": 34, "symmetry": "Au (∥ b)", "relative_intensity": 1, "raman_active": false, "kinetic_energy": "Tl 90%"}, {"frequency_cm-1": 35, "symmetry": "Ag", "relative_intensity": null, "raman_active": true, "kinetic_energy": "Tl 90%"}, {"frequency_cm-1": 37, "symmetry": "Bu (⊥ b)", "relative_intensity": 4, "raman_active": false, "kinetic_energy": "Tl 82%"}, {"frequency_cm-1": 38, "symmetry": "Au (∥ b)", "relative_intensity": 12, "raman_active": false, "kinetic_energy": "Tl 65%, Br 25%"}, {"frequency_cm-1": 38, "symmetry": "Bg", "relative_intensity": null, "raman_active": true, "kinetic_energy": "Br 78%", "motion": "turns Nb₆Br₁₈ groups"}, {"frequency_cm-1": 42, "symmetry": "Bu (⊥ b)", "relative_intensity": 14, "raman_active": false, "kinetic_energy": "Tl 60%, Br 30%"}, {"frequency_cm-1": 44, "symmetry": "Bg", "relative_intensity": null, "raman_active": true, "kinetic_energy": "Tl 64%, Br 33%"}, {"frequency_cm-1": 45, "symmetry": "Ag", "relative_intensity": null, "raman_active": true, "kinetic_energy": "Br 55%, Tl 39%"}, {"frequency_cm-1": 47, "symmetry": "Bu (⊥ b)", "relative_intensity": 17, "raman_active": false, "kinetic_energy": "Tl 74%, Br 19%"}, {"frequency_cm-1": 47, "symmetry": "Au (∥ b)", "relative_intensity": 1, "raman_active": false, "kinetic_energy": "Tl 94%"}, {"frequency_cm-1": 47, "symmetry": "Ag", "relative_intensity": null, "raman_active": true, "kinetic_energy": "Tl 81%, Br 18%"}, {"frequency_cm-1": 52, "symmetry": "Bg", "relative_intensity": null, "raman_active": true, "kinetic_energy": "Tl 53%, Br 42%"}, {"frequency_cm-1": 69, "symmetry": "Ag", "relative_intensity": null, "raman_active": true, "kinetic_energy": "Br 93%", "motion": "bends Nb₆Br₁₈ groups"}, {"frequency_cm-1": 70, "symmetry": "Bu (⊥ b)", "relative_intensity": 2, "raman_active": false, "kinetic_energy": "Br 95%", "motion": "bends Nb₆Br₁₈ groups"}, {"frequency_cm-1": 72, "symmetry": "Au (∥ b)", "relative_intensity": 1, "raman_active": false, "kinetic_energy": "Br 98%", "motion": "bends Nb₆Br₁₈ groups"}, {"frequency_cm-1": 77, "symmetry": "Bu (⊥ b)", "relative_intensity": 4, "raman_active": false, "kinetic_energy": "Br 90%", "motion": "bends Nb₆Br₁₈ groups"}, {"frequency_cm-1": 81, "symmetry": "Bg", "relative_intensity": null, "raman_active": true, "kinetic_energy": "Br 94%", "motion": "bends Nb₆Br₁₈ groups"}, {"frequency_cm-1": 85, "symmetry": "Bg", "relative_intensity": null, "raman_active": true, "kinetic_energy": "Br 90%", "motion": "bends Nb₆Br₁₈ groups"}, {"frequency_cm-1": 85, "symmetry": "Au (∥ b)", "relative_intensity": 3, "raman_active": false, "kinetic_energy": "Br 88%", "motion": "bends Nb₆Br₁₈ groups"}, {"frequency_cm-1": 89, "symmetry": "Ag", "relative_intensity": null, "raman_active": true, "kinetic_energy": "Br 90%", "motion": "bends Nb₆Br₁₈ groups"}, {"frequency_cm-1": 90, "symmetry": "Bu (⊥ b)", "relative_intensity": 14, "raman_active": false, "kinetic_energy": "Br 96%", "motion": "bends Nb₆Br₁₈ groups"}, {"frequency_cm-1": 95, "symmetry": "Bu (⊥ b)", "relative_intensity": 17, "raman_active": false, "kinetic_energy": "Br 94%", "motion": "bends Nb₆Br₁₈ groups"}, {"frequency_cm-1": 96, "symmetry": "Au (∥ b)", "relative_intensity": 0, "raman_active": false, "kinetic_energy": "Br 91%", "motion": "bends Nb₆Br₁₈ groups"}, {"frequency_cm-1": 97, "symmetry": "Ag", "relative_intensity": null, "raman_active": true, "kinetic_energy": "Br 98%", "motion": "bends Nb₆Br₁₈ groups"}, {"frequency_cm-1": 97, "symmetry": "Bg", "relative_intensity": null, "raman_active": true, "kinetic_energy": "Br 93%", "motion": "bends Nb₆Br₁₈ groups"}, {"frequency_cm-1": 97, "symmetry": "Au (∥ b)", "relative_intensity": 12, "raman_active": false, "kinetic_energy": "Br 94%", "motion": "bends Nb₆Br₁₈ groups"}, {"frequency_cm-1": 99, "symmetry": "Bu (⊥ b)", "relative_intensity": 5, "raman_active": false, "kinetic_energy": "Br 91%", "motion": "bends Nb₆Br₁₈ groups"}, {"frequency_cm-1": 99, "symmetry": "Ag", "relative_intensity": null, "raman_active": true, "kinetic_energy": "Br 92%", "motion": "bends Nb₆Br₁₈ groups"}, {"frequency_cm-1": 100, "symmetry": "Bg", "relative_intensity": null, "raman_active": true, "kinetic_energy": "Br 90%", "motion": "bends Nb₆Br₁₈ groups"}, {"frequency_cm-1": 101, "symmetry": "Ag", "relative_intensity": null, "raman_active": true, "kinetic_energy": "Br 95%", "motion": "bends Nb₆Br₁₈ groups"}, {"frequency_cm-1": 103, "symmetry": "Au (∥ b)", "relative_intensity": 4, "raman_active": false, "kinetic_energy": "Br 88%", "motion": "bends Nb₆Br₁₈ groups"}, {"frequency_cm-1": 105, "symmetry": "Bg", "relative_intensity": null, "raman_active": true, "kinetic_energy": "Br 98%", "motion": "bends Nb₆Br₁₈ groups"}, {"frequency_cm-1": 105, "symmetry": "Bu (⊥ b)", "relative_intensity": 3, "raman_active": false, "kinetic_energy": "Br 95%", "motion": "bends Nb₆Br₁₈ groups"}, {"frequency_cm-1": 106, "symmetry": "Bu (⊥ b)", "relative_intensity": 7, "raman_active": false, "kinetic_energy": "Br 89%", "motion": "bends Nb₆Br₁₈ groups"}, {"frequency_cm-1": 107, "symmetry": "Ag", "relative_intensity": null, "raman_active": true, "kinetic_energy": "Br 92%", "motion": "bends Nb₆Br₁₈ groups"}, {"frequency_cm-1": 119, "symmetry": "Ag", "relative_intensity": null, "raman_active": true, "kinetic_energy": "Br 77%, Nb 23%", "motion": "bends Nb₆Br₁₈ groups"}, {"frequency_cm-1": 119, "symmetry": "Bu (⊥ b)", "relative_intensity": 19, "raman_active": false, "kinetic_energy": "Br 91%", "motion": "stretches Nb–Br"}, {"frequency_cm-1": 120, "symmetry": "Bg", "relative_intensity": null, "raman_active": true, "kinetic_energy": "Br 76%, Nb 24%", "motion": "bends Nb₆Br₁₈ groups"}, {"frequency_cm-1": 122, "symmetry": "Au (∥ b)", "relative_intensity": 13, "raman_active": false, "kinetic_energy": "Br 89%", "motion": "stretches Nb–Br"}, {"frequency_cm-1": 123, "symmetry": "Ag", "relative_intensity": null, "raman_active": true, "kinetic_energy": "Br 78%, Nb 22%", "motion": "bends Nb₆Br₁₈ groups"}, {"frequency_cm-1": 125, "symmetry": "Ag", "relative_intensity": null, "raman_active": true, "kinetic_energy": "Br 85%", "motion": "bends Nb₆Br₁₈ groups"}, {"frequency_cm-1": 126, "symmetry": "Bu (⊥ b)", "relative_intensity": 1, "raman_active": false, "kinetic_energy": "Br 80%, Nb 20%", "motion": "bends Nb₆Br₁₈ groups"}, {"frequency_cm-1": 126, "symmetry": "Au (∥ b)", "relative_intensity": 7, "raman_active": false, "kinetic_energy": "Br 81%, Nb 18%", "motion": "bends Nb₆Br₁₈ groups"}, {"frequency_cm-1": 128, "symmetry": "Bg", "relative_intensity": null, "raman_active": true, "kinetic_energy": "Br 83%, Nb 16%", "motion": "bends Nb₆Br₁₈ groups"}, {"frequency_cm-1": 129, "symmetry": "Ag", "relative_intensity": null, "raman_active": true, "kinetic_energy": "Br 93%", "motion": "bends Nb₆Br₁₈ groups"}, {"frequency_cm-1": 131, "symmetry": "Bu (⊥ b)", "relative_intensity": 35, "raman_active": false, "kinetic_energy": "Br 92%", "motion": "stretches Nb–Br"}, {"frequency_cm-1": 132, "symmetry": "Au (∥ b)", "relative_intensity": 0, "raman_active": false, "kinetic_energy": "Br 86%", "motion": "bends Nb₆Br₁₈ groups"}, {"frequency_cm-1": 133, "symmetry": "Bg", "relative_intensity": null, "raman_active": true, "kinetic_energy": "Br 87%", "motion": "bends Nb₆Br₁₈ groups"}, {"frequency_cm-1": 140, "symmetry": "Bg", "relative_intensity": null, "raman_active": true, "kinetic_energy": "Br 99%", "motion": "stretches Nb–Br antisymmetrically"}, {"frequency_cm-1": 153, "symmetry": "Bg", "relative_intensity": null, "raman_active": true, "kinetic_energy": "Br 52%, Nb 47%", "motion": "stretches Nb–Br"}, {"frequency_cm-1": 154, "symmetry": "Ag", "relative_intensity": null, "raman_active": true, "kinetic_energy": "Br 51%, Nb 49%", "motion": "stretches Nb–Br"}, {"frequency_cm-1": 158, "symmetry": "Bu (⊥ b)", "relative_intensity": 3, "raman_active": false, "kinetic_energy": "Br 94%", "motion": "stretches Nb–Br"}, {"frequency_cm-1": 160, "symmetry": "Au (∥ b)", "relative_intensity": 0, "raman_active": false, "kinetic_energy": "Br 91%", "motion": "stretches Nb–Br"}, {"frequency_cm-1": 164, "symmetry": "Au (∥ b)", "relative_intensity": 0, "raman_active": false, "kinetic_energy": "Br 89%", "motion": "stretches Nb–Br antisymmetrically"}, {"frequency_cm-1": 165, "symmetry": "Au (∥ b)", "relative_intensity": 1, "raman_active": false, "kinetic_energy": "Br 89%", "motion": "stretches Nb–Br"}, {"frequency_cm-1": 165, "symmetry": "Bu (⊥ b)", "relative_intensity": 0, "raman_active": false, "kinetic_energy": "Br 88%"}, {"frequency_cm-1": 166, "symmetry": "Bu (⊥ b)", "relative_intensity": 0, "raman_active": false, "kinetic_energy": "Br 89%"}, {"frequency_cm-1": 168, "symmetry": "Bg", "relative_intensity": null, "raman_active": true, "kinetic_energy": "Br 81%, Nb 19%", "motion": "stretches Nb–Br"}, {"frequency_cm-1": 171, "symmetry": "Ag", "relative_intensity": null, "raman_active": true, "kinetic_energy": "Br 88%", "motion": "stretches Nb–Br"}, {"frequency_cm-1": 183, "symmetry": "Ag", "relative_intensity": null, "raman_active": true, "kinetic_energy": "Br 81%, Nb 19%", "motion": "stretches Nb–Br symmetrically"}, {"frequency_cm-1": 193, "symmetry": "Ag", "relative_intensity": null, "raman_active": true, "kinetic_energy": "Br 71%, Nb 29%", "motion": "stretches Nb–Br"}, {"frequency_cm-1": 200, "symmetry": "Bg", "relative_intensity": null, "raman_active": true, "kinetic_energy": "Br 76%, Nb 24%", "motion": "stretches Nb–Br"}, {"frequency_cm-1": 208, "symmetry": "Bu (⊥ b)", "relative_intensity": 97, "raman_active": false, "kinetic_energy": "Nb 65%, Br 35%", "motion": "stretches Nb–Br"}, {"frequency_cm-1": 209, "symmetry": "Au (∥ b)", "relative_intensity": 95, "raman_active": false, "kinetic_energy": "Nb 65%, Br 35%", "motion": "stretches Nb–Br"}, {"frequency_cm-1": 210, "symmetry": "Bu (⊥ b)", "relative_intensity": 100, "raman_active": false, "kinetic_energy": "Nb 67%, Br 33%", "motion": "stretches Nb–Br"}, {"frequency_cm-1": 223, "symmetry": "Ag", "relative_intensity": null, "raman_active": true, "kinetic_energy": "Nb 70%, Br 30%", "motion": "stretches Nb–Br antisymmetrically"}, {"frequency_cm-1": 223, "symmetry": "Bg", "relative_intensity": null, "raman_active": true, "kinetic_energy": "Nb 71%, Br 29%", "motion": "stretches Nb–Br antisymmetrically"}, {"frequency_cm-1": 224, "symmetry": "Bg", "relative_intensity": null, "raman_active": true, "kinetic_energy": "Nb 71%, Br 29%", "motion": "stretches Nb–Br antisymmetrically"}, {"frequency_cm-1": 249, "symmetry": "Bu (⊥ b)", "relative_intensity": 0, "raman_active": false, "kinetic_energy": "Nb 74%, Br 26%", "motion": "stretches Nb–Br"}, {"frequency_cm-1": 255, "symmetry": "Au (∥ b)", "relative_intensity": 5, "raman_active": false, "kinetic_energy": "Nb 70%, Br 30%", "motion": "stretches Nb–Br"}, {"frequency_cm-1": 257, "symmetry": "Au (∥ b)", "relative_intensity": 9, "raman_active": false, "kinetic_energy": "Nb 70%, Br 30%", "motion": "stretches Nb–Br"}, {"frequency_cm-1": 258, "symmetry": "Bu (⊥ b)", "relative_intensity": 23, "raman_active": false, "kinetic_energy": "Nb 74%, Br 26%", "motion": "stretches Nb–Br"}, {"frequency_cm-1": 262, "symmetry": "Au (∥ b)", "relative_intensity": 15, "raman_active": false, "kinetic_energy": "Nb 72%, Br 28%", "motion": "stretches Nb–Br"}, {"frequency_cm-1": 264, "symmetry": "Bu (⊥ b)", "relative_intensity": 18, "raman_active": false, "kinetic_energy": "Nb 72%, Br 28%", "motion": "stretches Nb–Br"}, {"frequency_cm-1": 267, "symmetry": "Ag", "relative_intensity": null, "raman_active": true, "kinetic_energy": "Nb 80%, Br 20%", "motion": "stretches Nb–Br symmetrically"}, {"frequency_cm-1": 280, "symmetry": "Ag", "relative_intensity": null, "raman_active": true, "kinetic_energy": "Nb 76%, Br 24%", "motion": "stretches Nb–Br"}, {"frequency_cm-1": 289, "symmetry": "Bg", "relative_intensity": null, "raman_active": true, "kinetic_energy": "Nb 74%, Br 26%", "motion": "stretches Nb–Br"}, {"frequency_cm-1": 290, "symmetry": "Ag", "relative_intensity": null, "raman_active": true, "kinetic_energy": "Nb 74%, Br 26%", "motion": "stretches Nb–Br"}]}, "structure": {"cell": {"a": 11.175, "b": 16.192, "c": 10, "beta": 117.56}, "sites": [["Tl", "8j", 0.097, 0.1541, 0.3353], ["Nb", "4i", 0.3978, 0, 0.1311], ["Nb", "8j", 0.1304, 0.4092, 0.1392], ["Br", "4g", 0, 0.2767, 0], ["Br", "4i", 0.1752, 0, 0.6578], ["Br", "4i", 0.258, 0, 0.3016], ["Br", "8j", 0.0356, 0.3881, 0.3299], ["Br", "8j", 0.1936, 0.2161, 0.6736], ["Br", "8j", 0.2167, 0.1126, 0.9906]], "relaxed_in": "r²SCAN+rVV10", "starting_structure": "a measured one from the Crystallography Open Database"}, "ground_state": {"method": "r²SCAN+rVV10", "program": "dft", "energy_above_hull_meV_per_atom": 0, "magnetic_order": "none"}, "notes_on_the_results": {"notes": ["The second strongest line, at 208 cm⁻¹, is 97% as strong as the strongest, so a small error could make them change places.", "The Born charges, as means over directions and each element's atoms, are 2.05 for Tl, 1.86 for Nb and −1.08 for Br. A line's dipole needn't follow from the mean Born charges, since their principal values run from 1.12 to 3.31 for Nb and from −2.93 to −0.08 for Br.", "The remaining notes are on the crystal's structure and ground state.", "At its size, the gap in r²SCAN+rVV10 is typically 20 to 40% too narrow, by our tests, and can be under half the real one."]}, "run_times": {"this_property": ["r²SCAN+rVV10 finite-difference Γ-point phonons with their ground state (28 atoms, 36 k-points): 17 min on 16 vCPUs (Intel Xeon).", "r²SCAN DFPT permittivity and Born charges with their ground state (28 atoms, 36 k-points, further k-points of its own for the field's response): 2.0 min on 16 vCPUs (Intel Xeon).", "Together these used 4.9 vCPU-hours."]}}